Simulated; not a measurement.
{"series": "Short-range repulsion between Ba and another atom", "what_changes": "the other atom's element", "about": "These values are gathered from the members' own records, and the series may have further members that aren't given here. A pair of members is compared in the methods that have both. The methods disagree on it if two put it in opposite orders, each by more than any stated margin, and it's otherwise too close to tell if one is within that margin. Signs are counted likewise. A percentage is null where the mean size is within the margin. Agreement between methods doesn't show that they're right.", "quantities": [{"quantity": "the closest approach at 10 eV, in Å", "methods_and_checks": [{"for": ["H", "He", "Li", "Be", "B", "C", "N", "O", "F", "Ne", "Na", "Mg", "Al", "Si", "P", "S", "Cl", "Ar", "K", "Ca", "Sc", "Ti", "V", "Cr", "Mn", "Fe", "Co", "Ni", "Cu", "Zn", "Ga", "Ge", "As", "Se", "Br", "Kr", "Rb", "Sr", "Y", "Zr", "Nb", "Mo", "Ru", "Rh", "Pd", "Ag", "Cd", "In", "Sn", "Sb", "Te", "I", "Xe", "Ba", "La", "Lu", "Hf", "Ta", "W", "Re", "Os", "Ir", "Pt", "Au", "Hg", "Tl", "Pb", "Bi"], "about": "All-electron calculations in PySCF, spin-unrestricted, with scalar relativity (spin-free X2C), Gaussian nuclei, density fitting and no spin–orbit coupling. The basis is Dyall's uncontracted all-electron triple-zeta one, to which we added even-tempered diffuse functions, and d and f functions in its gaps. It has no counterpoise correction. Of the functionals, r²SCAN is the main one, and only ωB97M-V has a term for dispersion. At each distance r²SCAN searched the spins and the numbers of filled σ, π, δ and φ orbitals, in the like double-zeta basis, with real orbitals and the symmetry C2v. It moved one electron at a time, tried the neighbouring distances' configurations and orbitals, and tried opposite spins on the two atoms. The other methods ranked up to twelve of its configurations within 2 eV of its lowest, in that basis. Its own lowest few and each of theirs were then run in the triple-zeta basis, where each method gives its lowest. They all start from r²SCAN's orbitals, so they can miss a state that it puts higher or lacks, as where Hartree–Fock would part the two spins further, or slide into another of the same symmetry. No solution's stability was tested, so one may be a saddle point, and too high. For each free atom, up to eight within 2 eV were run in every method. A d-block atom was also run from every high-spin filling of its s and d orbitals, and of their hybrids. Under about 100 eV, Hartree–Fock then made a like search of its own for the pair, and gives the lower of its two results. MP2 and CCSD(T) weren't run on that search's states. The turning point of a head-on collision with that energy in the centre-of-mass frame, by interpolating each method's energies. MP2 and CCSD(T) freeze the inner shells of heavy pairs. Hartree–Fock has no correlation, so it's also tallied apart. Pairs of noble gases missed our check against 26 curves of 14 pairs, which were fitted to the scattering of fast beams between 1954 and 1974, and mostly come from one review (Leonas, Sov. Phys. Usp. 15, 266 (1973)). At the middles of those curves, from 0.4 to 78 eV, r²SCAN's closest approach is off by a mean 5.4% (the mark was 5%, the signed mean is +3.7% and the worst 13%), CCSD(T)'s by 5.4% and the ZBL formula's by 9.7%. In its changes between pairs, of a mean 0.61 Å, r²SCAN is off by 21% (the mark was a third), with the right sign in 219 of the 222 over 0.1 Å. Other pairs are unchecked."}, {"for": ["Tc"], "about": "All-electron calculations in PySCF, spin-unrestricted, with scalar relativity (spin-free X2C), Gaussian nuclei, density fitting and no spin–orbit coupling. The basis is Dyall's uncontracted all-electron triple-zeta one, to which we added even-tempered diffuse functions, and d and f functions in its gaps. It has no counterpoise correction. Of the functionals, r²SCAN is the main one, and only ωB97M-V has a term for dispersion. At each distance r²SCAN searched the spins and the numbers of filled σ, π, δ and φ orbitals, in the like double-zeta basis, with real orbitals and the symmetry C2v. It moved one electron at a time, tried the neighbouring distances' configurations and orbitals, and tried opposite spins on the two atoms. The other methods ranked up to twelve of its configurations within 2 eV of its lowest, in that basis. Its own lowest few and each of theirs were then run in the triple-zeta basis, where each method gives its lowest. They all start from r²SCAN's orbitals, so they can miss a state that it puts higher or lacks, as where Hartree–Fock would part the two spins further, or slide into another of the same symmetry. No solution's stability was tested, so one may be a saddle point, and too high. For each free atom, up to eight within 2 eV were run in every method. A d-block atom was also run from every high-spin filling of its s and d orbitals, and of their hybrids. Under about 100 eV, Hartree–Fock then made a like search of its own for the pair, and gives the lower of its two results. MP2 and CCSD(T) weren't run on that search's states. Since r²SCAN doesn't keep Tc's d⁵s², every method, with MP2 and CCSD(T), was also run under about 15 eV from the free atoms' Hartree–Fock orbitals, with Tc in that state and any spins opposed, and gives its lowest result. The turning point of a head-on collision with that energy in the centre-of-mass frame, by interpolating each method's energies. MP2 and CCSD(T) freeze the inner shells of heavy pairs. Hartree–Fock has no correlation, so it's also tallied apart. Pairs of noble gases missed our check against 26 curves of 14 pairs, which were fitted to the scattering of fast beams between 1954 and 1974, and mostly come from one review (Leonas, Sov. Phys. Usp. 15, 266 (1973)). At the middles of those curves, from 0.4 to 78 eV, r²SCAN's closest approach is off by a mean 5.4% (the mark was 5%, the signed mean is +3.7% and the worst 13%), CCSD(T)'s by 5.4% and the ZBL formula's by 9.7%. In its changes between pairs, of a mean 0.61 Å, r²SCAN is off by 21% (the mark was a third), with the right sign in 219 of the 222 over 0.1 Å. Other pairs are unchecked."}], "members": [{"member": "H", "r²SCAN": 1.094, "LDA": 1.092, "PBE0": 1.1, "ωB97M-V": 1.105, "Hartree–Fock": 1.131, "MP2": 1.114, "CCSD(T)": 1.109}, {"member": "He", "r²SCAN": 1.356, "LDA": 1.336, "PBE0": 1.354, "ωB97M-V": 1.36, "Hartree–Fock": 1.382, "MP2": 1.363, "CCSD(T)": 1.362}, {"member": "Li", "r²SCAN": 1.447, "LDA": 1.439, "PBE0": 1.456, "ωB97M-V": 1.473, "Hartree–Fock": 1.494, "MP2": 1.484, "CCSD(T)": 1.481}, {"member": "Be", "r²SCAN": 1.479, "LDA": 1.468, "PBE0": 1.491, "ωB97M-V": 1.511, "Hartree–Fock": 1.526, "MP2": 1.523, "CCSD(T)": 1.521}, {"member": "B", "r²SCAN": 1.419, "LDA": 1.401, "PBE0": 1.426, "ωB97M-V": 1.438, "Hartree–Fock": 1.493, "MP2": 1.446, "CCSD(T)": 1.451}, {"member": "C", "r²SCAN": 1.34, "LDA": 1.321, "PBE0": 1.344, "ωB97M-V": 1.352, "Hartree–Fock": 1.415, "MP2": 1.357, "CCSD(T)": 1.364}, {"member": "N", "r²SCAN": 1.314, "LDA": 1.297, "PBE0": 1.317, "ωB97M-V": 1.323, "Hartree–Fock": 1.388, "MP2": 1.331, "CCSD(T)": 1.336}, {"member": "O", "r²SCAN": 1.278, "LDA": 1.261, "PBE0": 1.281, "ωB97M-V": 1.284, "Hartree–Fock": 1.33, "MP2": 1.288, "CCSD(T)": 1.293}, {"member": "F", "r²SCAN": 1.336, "LDA": 1.318, "PBE0": 1.339, "ωB97M-V": 1.344, "Hartree–Fock": 1.374, "MP2": 1.346, "CCSD(T)": 1.349}, {"member": "Ne", "r²SCAN": 1.602, "LDA": 1.577, "PBE0": 1.602, "ωB97M-V": 1.607, "Hartree–Fock": 1.631, "MP2": 1.61, "CCSD(T)": 1.611}, {"member": "Na", "r²SCAN": 1.735, "LDA": 1.716, "PBE0": 1.742, "ωB97M-V": 1.751, "Hartree–Fock": 1.787, "MP2": 1.766, "CCSD(T)": 1.754}, {"member": "Mg", "r²SCAN": 1.786, "LDA": 1.782, "PBE0": 1.8, "ωB97M-V": 1.824, "Hartree–Fock": 1.849, "MP2": 1.83, "CCSD(T)": 1.824}, {"member": "Al", "r²SCAN": 1.743, "LDA": 1.732, "PBE0": 1.753, "ωB97M-V": 1.765, "Hartree–Fock": 1.817, "MP2": 1.775, "CCSD(T)": 1.775}, {"member": "Si", "r²SCAN": 1.675, "LDA": 1.659, "PBE0": 1.68, "ωB97M-V": 1.687, "Hartree–Fock": 1.752, "MP2": 1.7, "CCSD(T)": 1.706}, {"member": "P", "r²SCAN": 1.665, "LDA": 1.644, "PBE0": 1.669, "ωB97M-V": 1.675, "Hartree–Fock": 1.746, "MP2": 1.692, "CCSD(T)": 1.697}, {"member": "S", "r²SCAN": 1.652, "LDA": 1.63, "PBE0": 1.654, "ωB97M-V": 1.659, "Hartree–Fock": 1.721, "MP2": 1.67, "CCSD(T)": 1.676}, {"member": "Cl", "r²SCAN": 1.695, "LDA": 1.673, "PBE0": 1.697, "ωB97M-V": 1.709, "Hartree–Fock": 1.752, "MP2": 1.711, "CCSD(T)": 1.718}, {"member": "Ar", "r²SCAN": 1.874, "LDA": 1.841, "PBE0": 1.874, "ωB97M-V": 1.886, "Hartree–Fock": 1.933, "MP2": 1.886, "CCSD(T)": 1.893}, {"member": "K", "r²SCAN": 1.914, "LDA": 1.881, "PBE0": 1.922, "ωB97M-V": 1.937, "Hartree–Fock": 2.015, "MP2": 1.948, "CCSD(T)": 1.952}, {"member": "Ca", "r²SCAN": 1.861, "LDA": 1.835, "PBE0": 1.877, "ωB97M-V": 1.904, "Hartree–Fock": 1.989, "MP2": 1.925, "CCSD(T)": 1.928}, {"member": "Sc", "r²SCAN": 1.755, "LDA": 1.726, "PBE0": 1.772, "ωB97M-V": 1.797, "Hartree–Fock": 1.891, "MP2": 1.798, "CCSD(T)": 1.814}, {"member": "Ti", "r²SCAN": 1.693, "LDA": 1.654, "PBE0": 1.704, "ωB97M-V": 1.728, "Hartree–Fock": 1.839, "MP2": 1.712, "CCSD(T)": 1.739}, {"member": "V", "r²SCAN": 1.657, "LDA": 1.615, "PBE0": 1.668, "ωB97M-V": 1.678, "Hartree–Fock": 1.794, "MP2": 1.659, "CCSD(T)": 1.689}, {"member": "Cr", "r²SCAN": 1.642, "LDA": 1.593, "PBE0": 1.657, "ωB97M-V": 1.659, "Hartree–Fock": 1.813, "MP2": 1.622, "CCSD(T)": 1.675}, {"member": "Mn", "r²SCAN": 1.599, "LDA": 1.55, "PBE0": 1.626, "ωB97M-V": 1.641, "Hartree–Fock": 1.844, "MP2": 1.561, "CCSD(T)": 1.652}, {"member": "Fe", "r²SCAN": 1.533, "LDA": 1.486, "PBE0": 1.558, "ωB97M-V": 1.572, "Hartree–Fock": 1.787, "MP2": 1.462, "CCSD(T)": 1.573}, {"member": "Co", "r²SCAN": 1.497, "LDA": 1.462, "PBE0": 1.517, "ωB97M-V": 1.53, "Hartree–Fock": 1.74, "MP2": 1.47, "CCSD(T)": 1.53}, {"member": "Ni", "r²SCAN": 1.511, "LDA": 1.483, "PBE0": 1.526, "ωB97M-V": 1.536, "Hartree–Fock": 1.691, "MP2": 1.498, "CCSD(T)": 1.532}, {"member": "Cu", "r²SCAN": 1.602, "LDA": 1.587, "PBE0": 1.623, "ωB97M-V": 1.633, "Hartree–Fock": 1.697, "MP2": 1.626, "CCSD(T)": 1.633}, {"member": "Zn", "r²SCAN": 1.745, "LDA": 1.737, "PBE0": 1.77, "ωB97M-V": 1.786, "Hartree–Fock": 1.841, "MP2": 1.781, "CCSD(T)": 1.794}, {"member": "Ga", "r²SCAN": 1.763, "LDA": 1.749, "PBE0": 1.779, "ωB97M-V": 1.792, "Hartree–Fock": 1.851, "MP2": 1.792, "CCSD(T)": 1.802}, {"member": "Ge", "r²SCAN": 1.738, "LDA": 1.719, "PBE0": 1.748, "ωB97M-V": 1.758, "Hartree–Fock": 1.824, "MP2": 1.758, "CCSD(T)": 1.768}, {"member": "As", "r²SCAN": 1.758, "LDA": 1.736, "PBE0": 1.766, "ωB97M-V": 1.775, "Hartree–Fock": 1.844, "MP2": 1.782, "CCSD(T)": 1.789}, {"member": "Se", "r²SCAN": 1.766, "LDA": 1.742, "PBE0": 1.769, "ωB97M-V": 1.777, "Hartree–Fock": 1.838, "MP2": 1.779, "CCSD(T)": 1.789}, {"member": "Br", "r²SCAN": 1.818, "LDA": 1.795, "PBE0": 1.821, "ωB97M-V": 1.834, "Hartree–Fock": 1.877, "MP2": 1.838, "CCSD(T)": 1.845}, {"member": "Kr", "r²SCAN": 1.988, "LDA": 1.953, "PBE0": 1.987, "ωB97M-V": 1.998, "Hartree–Fock": 2.049, "MP2": 2.004, "CCSD(T)": 2.011}, {"member": "Rb", "r²SCAN": 2.023, "LDA": 1.992, "PBE0": 2.028, "ωB97M-V": 2.044, "Hartree–Fock": 2.119, "MP2": 2.056, "CCSD(T)": 2.06}, {"member": "Sr", "r²SCAN": 1.988, "LDA": 1.966, "PBE0": 1.999, "ωB97M-V": 2.028, "Hartree–Fock": 2.099, "MP2": 2.039, "CCSD(T)": 2.048}, {"member": "Y", "r²SCAN": 1.888, "LDA": 1.865, "PBE0": 1.896, "ωB97M-V": 1.923, "Hartree–Fock": 1.993, "MP2": 1.923, "CCSD(T)": 1.938}, {"member": "Zr", "r²SCAN": 1.818, "LDA": 1.786, "PBE0": 1.82, "ωB97M-V": 1.839, "Hartree–Fock": 1.917, "MP2": 1.83, "CCSD(T)": 1.852}, {"member": "Nb", "r²SCAN": 1.772, "LDA": 1.737, "PBE0": 1.773, "ωB97M-V": 1.78, "Hartree–Fock": 1.878, "MP2": 1.768, "CCSD(T)": 1.788}, {"member": "Mo", "r²SCAN": 1.738, "LDA": 1.699, "PBE0": 1.74, "ωB97M-V": 1.743, "Hartree–Fock": 1.881, "MP2": 1.732, "CCSD(T)": 1.755}, {"member": "Tc", "r²SCAN": 1.67, "LDA": 1.64, "PBE0": 1.674, "ωB97M-V": 1.683, "Hartree–Fock": 1.812, "MP2": 1.665, "CCSD(T)": 1.697}, {"member": "Ru", "r²SCAN": 1.619, "LDA": 1.589, "PBE0": 1.625, "ωB97M-V": 1.629, "Hartree–Fock": 1.738, "MP2": 1.606, "CCSD(T)": 1.636}, {"member": "Rh", "r²SCAN": 1.607, "LDA": 1.583, "PBE0": 1.614, "ωB97M-V": 1.62, "Hartree–Fock": 1.695, "MP2": 1.602, "CCSD(T)": 1.625}, {"member": "Pd", "r²SCAN": 1.651, "LDA": 1.634, "PBE0": 1.663, "ωB97M-V": 1.677, "Hartree–Fock": 1.716, "MP2": 1.657, "CCSD(T)": 1.67}, {"member": "Ag", "r²SCAN": 1.771, "LDA": 1.749, "PBE0": 1.786, "ωB97M-V": 1.797, "Hartree–Fock": 1.855, "MP2": 1.784, "CCSD(T)": 1.797}, {"member": "Cd", "r²SCAN": 1.903, "LDA": 1.889, "PBE0": 1.921, "ωB97M-V": 1.935, "Hartree–Fock": 1.987, "MP2": 1.933, "CCSD(T)": 1.946}, {"member": "In", "r²SCAN": 1.922, "LDA": 1.902, "PBE0": 1.933, "ωB97M-V": 1.945, "Hartree–Fock": 1.999, "MP2": 1.946, "CCSD(T)": 1.958}, {"member": "Sn", "r²SCAN": 1.905, "LDA": 1.881, "PBE0": 1.911, "ωB97M-V": 1.921, "Hartree–Fock": 1.99, "MP2": 1.92, "CCSD(T)": 1.932}, {"member": "Sb", "r²SCAN": 1.932, "LDA": 1.904, "PBE0": 1.937, "ωB97M-V": 1.948, "Hartree–Fock": 2.017, "MP2": 1.956, "CCSD(T)": 1.964}, {"member": "Te", "r²SCAN": 1.946, "LDA": 1.92, "PBE0": 1.949, "ωB97M-V": 1.963, "Hartree–Fock": 2.021, "MP2": 1.96, "CCSD(T)": 1.973}, {"member": "I", "r²SCAN": 1.989, "LDA": 1.963, "PBE0": 1.99, "ωB97M-V": 2.006, "Hartree–Fock": 2.052, "MP2": 1.999, "CCSD(T)": 2.013}, {"member": "Xe", "r²SCAN": 2.132, "LDA": 2.095, "PBE0": 2.129, "ωB97M-V": 2.142, "Hartree–Fock": 2.201, "MP2": 2.15, "CCSD(T)": 2.158}, {"member": "Ba", "r²SCAN": 2.066, "LDA": 2.045, "PBE0": 2.075, "ωB97M-V": 2.102, "Hartree–Fock": 2.179, "MP2": 2.115, "CCSD(T)": 2.124}, {"member": "La", "r²SCAN": 1.966, "LDA": 1.938, "PBE0": 1.974, "ωB97M-V": 1.993, "Hartree–Fock": 2.083, "MP2": 2.006, "CCSD(T)": 2.023}, {"member": "Lu", "r²SCAN": 1.871, "LDA": 1.851, "PBE0": 1.893, "ωB97M-V": 1.917, "Hartree–Fock": 1.985, "MP2": 1.894, "CCSD(T)": 1.921}, {"member": "Hf", "r²SCAN": 1.835, "LDA": 1.81, "PBE0": 1.847, "ωB97M-V": 1.867, "Hartree–Fock": 1.935, "MP2": 1.847, "CCSD(T)": 1.875}, {"member": "Ta", "r²SCAN": 1.796, "LDA": 1.766, "PBE0": 1.804, "ωB97M-V": 1.821, "Hartree–Fock": 1.889, "MP2": 1.799, "CCSD(T)": 1.826}, {"member": "W", "r²SCAN": 1.766, "LDA": 1.729, "PBE0": 1.772, "ωB97M-V": 1.777, "Hartree–Fock": 1.899, "MP2": 1.76, "CCSD(T)": 1.783}, {"member": "Re", "r²SCAN": 1.73, "LDA": 1.701, "PBE0": 1.741, "ωB97M-V": 1.758, "Hartree–Fock": 1.865, "MP2": 1.73, "CCSD(T)": 1.763}, {"member": "Os", "r²SCAN": 1.676, "LDA": 1.647, "PBE0": 1.682, "ωB97M-V": 1.694, "Hartree–Fock": 1.788, "MP2": 1.671, "CCSD(T)": 1.697}, {"member": "Ir", "r²SCAN": 1.654, "LDA": 1.631, "PBE0": 1.66, "ωB97M-V": 1.669, "Hartree–Fock": 1.737, "MP2": 1.653, "CCSD(T)": 1.673}, {"member": "Pt", "r²SCAN": 1.676, "LDA": 1.657, "PBE0": 1.685, "ωB97M-V": 1.695, "Hartree–Fock": 1.754, "MP2": 1.678, "CCSD(T)": 1.694}, {"member": "Au", "r²SCAN": 1.777, "LDA": 1.759, "PBE0": 1.792, "ωB97M-V": 1.803, "Hartree–Fock": 1.854, "MP2": 1.79, "CCSD(T)": 1.804}, {"member": "Hg", "r²SCAN": 1.93, "LDA": 1.915, "PBE0": 1.947, "ωB97M-V": 1.96, "Hartree–Fock": 2.012, "MP2": 1.957, "CCSD(T)": 1.975}, {"member": "Tl", "r²SCAN": 1.962, "LDA": 1.94, "PBE0": 1.973, "ωB97M-V": 1.983, "Hartree–Fock": 2.033, "MP2": 1.985, "CCSD(T)": 1.999}, {"member": "Pb", "r²SCAN": 1.959, "LDA": 1.932, "PBE0": 1.964, "ωB97M-V": 1.973, "Hartree–Fock": 2.043, "MP2": 1.973, "CCSD(T)": 1.986}, {"member": "Bi", "r²SCAN": 1.994, "LDA": 1.962, "PBE0": 1.996, "ωB97M-V": 2.007, "Hartree–Fock": 2.077, "MP2": 2.012, "CCSD(T)": 2.022}], "agreement": {"margin": 0.005, "all methods but Hartree–Fock": {"on_each_member's_sign": {"agree": 69, "disagree": 0}, "on_each_pair's_order": {"agree": 2220, "disagree": 57, "too_close_to_tell": 69}}, "all methods": {"on_each_member's_sign": {"agree": 69, "disagree": 0}, "on_each_pair's_order": {"agree": 2110, "disagree": 162, "too_close_to_tell": 74}}, "LDA against r²SCAN": {"on_each_member's_sign": {"agree": 69, "disagree": 0}, "on_each_pair's_order": {"agree": 2272, "disagree": 9, "too_close_to_tell": 65}, "mean_difference": -0.0246, "mean_absolute_difference_as_percent_of_the_mean_size": 1.4, "mean_absolute_difference_in_changes_between_members_as_percent_of_their_mean_size": 4.7}, "PBE0 against r²SCAN": {"on_each_member's_sign": {"agree": 69, "disagree": 0}, "on_each_pair's_order": {"agree": 2276, "disagree": 2, "too_close_to_tell": 68}, "mean_difference": 0.0087, "mean_absolute_difference_as_percent_of_the_mean_size": 0.5, "mean_absolute_difference_in_changes_between_members_as_percent_of_their_mean_size": 3.3}, "ωB97M-V against r²SCAN": {"on_each_member's_sign": {"agree": 69, "disagree": 0}, "on_each_pair's_order": {"agree": 2268, "disagree": 13, "too_close_to_tell": 65}, "mean_difference": 0.0213, "mean_absolute_difference_as_percent_of_the_mean_size": 1.2, "mean_absolute_difference_in_changes_between_members_as_percent_of_their_mean_size": 5.4}, "MP2 against r²SCAN": {"on_each_member's_sign": {"agree": 69, "disagree": 0}, "on_each_pair's_order": {"agree": 2247, "disagree": 31, "too_close_to_tell": 68}, "mean_difference": 0.0151, "mean_absolute_difference_as_percent_of_the_mean_size": 1.2, "mean_absolute_difference_in_changes_between_members_as_percent_of_their_mean_size": 9.8}, "CCSD(T) against r²SCAN": {"on_each_member's_sign": {"agree": 69, "disagree": 0}, "on_each_pair's_order": {"agree": 2259, "disagree": 19, "too_close_to_tell": 68}, "mean_difference": 0.0311, "mean_absolute_difference_as_percent_of_the_mean_size": 1.8, "mean_absolute_difference_in_changes_between_members_as_percent_of_their_mean_size": 6.3}, "Hartree–Fock against r²SCAN": {"on_each_member's_sign": {"agree": 69, "disagree": 0}, "on_each_pair's_order": {"agree": 2157, "disagree": 103, "too_close_to_tell": 86}, "mean_difference": 0.0954, "mean_absolute_difference_as_percent_of_the_mean_size": 5.5, "mean_absolute_difference_in_changes_between_members_as_percent_of_their_mean_size": 20.0}}}, {"quantity": "the closest approach at 100 eV, in Å", "methods_and_checks": [{"for": ["H", "He", "Li", "Be", "B", "C", "N", "O", "F", "Ne", "Na", "Mg", "Al", "Si", "P", "S", "Cl", "Ar", "K", "Ca", "Sc", "Ti", "V", "Cr", "Mn", "Fe", "Co", "Ni", "Cu", "Zn", "Ga", "Ge", "As", "Se", "Br", "Kr", "Rb", "Sr", "Y", "Zr", "Nb", "Mo", "Ru", "Rh", "Pd", "Ag", "Cd", "In", "Sn", "Sb", "Te", "I", "Xe", "Ba", "La", "Lu", "Hf", "Ta", "W", "Re", "Os", "Ir", "Pt", "Au", "Hg", "Tl", "Pb", "Bi"], "about": "All-electron calculations in PySCF, spin-unrestricted, with scalar relativity (spin-free X2C), Gaussian nuclei, density fitting and no spin–orbit coupling. The basis is Dyall's uncontracted all-electron triple-zeta one, to which we added even-tempered diffuse functions, and d and f functions in its gaps. It has no counterpoise correction. Of the functionals, r²SCAN is the main one, and only ωB97M-V has a term for dispersion. At each distance r²SCAN searched the spins and the numbers of filled σ, π, δ and φ orbitals, in the like double-zeta basis, with real orbitals and the symmetry C2v. It moved one electron at a time, tried the neighbouring distances' configurations and orbitals, and tried opposite spins on the two atoms. The other methods ranked up to twelve of its configurations within 2 eV of its lowest, in that basis. Its own lowest few and each of theirs were then run in the triple-zeta basis, where each method gives its lowest. They all start from r²SCAN's orbitals, so they can miss a state that it puts higher or lacks, as where Hartree–Fock would part the two spins further, or slide into another of the same symmetry. No solution's stability was tested, so one may be a saddle point, and too high. For each free atom, up to eight within 2 eV were run in every method. A d-block atom was also run from every high-spin filling of its s and d orbitals, and of their hybrids. Under about 100 eV, Hartree–Fock then made a like search of its own for the pair, and gives the lower of its two results. MP2 and CCSD(T) weren't run on that search's states. The turning point of a head-on collision with that energy in the centre-of-mass frame, by interpolating each method's energies. MP2 and CCSD(T) freeze the inner shells of heavy pairs. Hartree–Fock has no correlation, so it's also tallied apart. Pairs of noble gases missed our check against 26 curves of 14 pairs, which were fitted to the scattering of fast beams between 1954 and 1974, and mostly come from one review (Leonas, Sov. Phys. Usp. 15, 266 (1973)). At the middles of those curves, from 0.4 to 78 eV, r²SCAN's closest approach is off by a mean 5.4% (the mark was 5%, the signed mean is +3.7% and the worst 13%), CCSD(T)'s by 5.4% and the ZBL formula's by 9.7%. In its changes between pairs, of a mean 0.61 Å, r²SCAN is off by 21% (the mark was a third), with the right sign in 219 of the 222 over 0.1 Å. Other pairs are unchecked."}, {"for": ["Tc"], "about": "All-electron calculations in PySCF, spin-unrestricted, with scalar relativity (spin-free X2C), Gaussian nuclei, density fitting and no spin–orbit coupling. The basis is Dyall's uncontracted all-electron triple-zeta one, to which we added even-tempered diffuse functions, and d and f functions in its gaps. It has no counterpoise correction. Of the functionals, r²SCAN is the main one, and only ωB97M-V has a term for dispersion. At each distance r²SCAN searched the spins and the numbers of filled σ, π, δ and φ orbitals, in the like double-zeta basis, with real orbitals and the symmetry C2v. It moved one electron at a time, tried the neighbouring distances' configurations and orbitals, and tried opposite spins on the two atoms. The other methods ranked up to twelve of its configurations within 2 eV of its lowest, in that basis. Its own lowest few and each of theirs were then run in the triple-zeta basis, where each method gives its lowest. They all start from r²SCAN's orbitals, so they can miss a state that it puts higher or lacks, as where Hartree–Fock would part the two spins further, or slide into another of the same symmetry. No solution's stability was tested, so one may be a saddle point, and too high. For each free atom, up to eight within 2 eV were run in every method. A d-block atom was also run from every high-spin filling of its s and d orbitals, and of their hybrids. Under about 100 eV, Hartree–Fock then made a like search of its own for the pair, and gives the lower of its two results. MP2 and CCSD(T) weren't run on that search's states. Since r²SCAN doesn't keep Tc's d⁵s², every method, with MP2 and CCSD(T), was also run under about 15 eV from the free atoms' Hartree–Fock orbitals, with Tc in that state and any spins opposed, and gives its lowest result. The turning point of a head-on collision with that energy in the centre-of-mass frame, by interpolating each method's energies. MP2 and CCSD(T) freeze the inner shells of heavy pairs. Hartree–Fock has no correlation, so it's also tallied apart. Pairs of noble gases missed our check against 26 curves of 14 pairs, which were fitted to the scattering of fast beams between 1954 and 1974, and mostly come from one review (Leonas, Sov. Phys. Usp. 15, 266 (1973)). At the middles of those curves, from 0.4 to 78 eV, r²SCAN's closest approach is off by a mean 5.4% (the mark was 5%, the signed mean is +3.7% and the worst 13%), CCSD(T)'s by 5.4% and the ZBL formula's by 9.7%. In its changes between pairs, of a mean 0.61 Å, r²SCAN is off by 21% (the mark was a third), with the right sign in 219 of the 222 over 0.1 Å. Other pairs are unchecked."}], "members": [{"member": "H", "r²SCAN": 0.582, "LDA": 0.581, "PBE0": 0.583, "ωB97M-V": 0.584, "Hartree–Fock": 0.59, "MP2": 0.586, "CCSD(T)": 0.586}, {"member": "He", "r²SCAN": 0.717, "LDA": 0.714, "PBE0": 0.718, "ωB97M-V": 0.718, "Hartree–Fock": 0.724, "MP2": 0.72, "CCSD(T)": 0.72}, {"member": "Li", "r²SCAN": 0.796, "LDA": 0.792, "PBE0": 0.797, "ωB97M-V": 0.799, "Hartree–Fock": 0.806, "MP2": 0.801, "CCSD(T)": 0.801}, {"member": "Be", "r²SCAN": 0.855, "LDA": 0.85, "PBE0": 0.857, "ωB97M-V": 0.859, "Hartree–Fock": 0.869, "MP2": 0.861, "CCSD(T)": 0.862}, {"member": "B", "r²SCAN": 0.884, "LDA": 0.879, "PBE0": 0.886, "ωB97M-V": 0.888, "Hartree–Fock": 0.9, "MP2": 0.89, "CCSD(T)": 0.891}, {"member": "C", "r²SCAN": 0.898, "LDA": 0.891, "PBE0": 0.899, "ωB97M-V": 0.9, "Hartree–Fock": 0.913, "MP2": 0.902, "CCSD(T)": 0.904}, {"member": "N", "r²SCAN": 0.913, "LDA": 0.907, "PBE0": 0.914, "ωB97M-V": 0.915, "Hartree–Fock": 0.926, "MP2": 0.917, "CCSD(T)": 0.918}, {"member": "O", "r²SCAN": 0.923, "LDA": 0.917, "PBE0": 0.923, "ωB97M-V": 0.925, "Hartree–Fock": 0.934, "MP2": 0.926, "CCSD(T)": 0.927}, {"member": "F", "r²SCAN": 0.94, "LDA": 0.935, "PBE0": 0.941, "ωB97M-V": 0.942, "Hartree–Fock": 0.949, "MP2": 0.943, "CCSD(T)": 0.944}, {"member": "Ne", "r²SCAN": 0.982, "LDA": 0.977, "PBE0": 0.983, "ωB97M-V": 0.984, "Hartree–Fock": 0.989, "MP2": 0.985, "CCSD(T)": 0.985}, {"member": "Na", "r²SCAN": 1.021, "LDA": 1.015, "PBE0": 1.022, "ωB97M-V": 1.023, "Hartree–Fock": 1.031, "MP2": 1.026, "CCSD(T)": 1.024}, {"member": "Mg", "r²SCAN": 1.064, "LDA": 1.059, "PBE0": 1.066, "ωB97M-V": 1.069, "Hartree–Fock": 1.075, "MP2": 1.07, "CCSD(T)": 1.07}, {"member": "Al", "r²SCAN": 1.097, "LDA": 1.092, "PBE0": 1.099, "ωB97M-V": 1.102, "Hartree–Fock": 1.11, "MP2": 1.103, "CCSD(T)": 1.103}, {"member": "Si", "r²SCAN": 1.117, "LDA": 1.111, "PBE0": 1.118, "ωB97M-V": 1.119, "Hartree–Fock": 1.132, "MP2": 1.124, "CCSD(T)": 1.124}, {"member": "P", "r²SCAN": 1.127, "LDA": 1.12, "PBE0": 1.128, "ωB97M-V": 1.129, "Hartree–Fock": 1.144, "MP2": 1.135, "CCSD(T)": 1.136}, {"member": "S", "r²SCAN": 1.135, "LDA": 1.128, "PBE0": 1.136, "ωB97M-V": 1.138, "Hartree–Fock": 1.151, "MP2": 1.141, "CCSD(T)": 1.142}, {"member": "Cl", "r²SCAN": 1.15, "LDA": 1.143, "PBE0": 1.151, "ωB97M-V": 1.154, "Hartree–Fock": 1.167, "MP2": 1.156, "CCSD(T)": 1.158}, {"member": "Ar", "r²SCAN": 1.176, "LDA": 1.168, "PBE0": 1.177, "ωB97M-V": 1.181, "Hartree–Fock": 1.195, "MP2": 1.184, "CCSD(T)": 1.185}, {"member": "K", "r²SCAN": 1.178, "LDA": 1.17, "PBE0": 1.18, "ωB97M-V": 1.183, "Hartree–Fock": 1.201, "MP2": 1.187, "CCSD(T)": 1.188}, {"member": "Ca", "r²SCAN": 1.167, "LDA": 1.16, "PBE0": 1.17, "ωB97M-V": 1.174, "Hartree–Fock": 1.192, "MP2": 1.178, "CCSD(T)": 1.18}, {"member": "Sc", "r²SCAN": 1.149, "LDA": 1.141, "PBE0": 1.152, "ωB97M-V": 1.156, "Hartree–Fock": 1.174, "MP2": 1.157, "CCSD(T)": 1.16}, {"member": "Ti", "r²SCAN": 1.133, "LDA": 1.124, "PBE0": 1.135, "ωB97M-V": 1.138, "Hartree–Fock": 1.159, "MP2": 1.137, "CCSD(T)": 1.143}, {"member": "V", "r²SCAN": 1.117, "LDA": 1.109, "PBE0": 1.119, "ωB97M-V": 1.121, "Hartree–Fock": 1.143, "MP2": 1.12, "CCSD(T)": 1.125}, {"member": "Cr", "r²SCAN": 1.105, "LDA": 1.095, "PBE0": 1.107, "ωB97M-V": 1.108, "Hartree–Fock": 1.132, "MP2": 1.105, "CCSD(T)": 1.111}, {"member": "Mn", "r²SCAN": 1.089, "LDA": 1.081, "PBE0": 1.093, "ωB97M-V": 1.095, "Hartree–Fock": 1.121, "MP2": 1.091, "CCSD(T)": 1.099}, {"member": "Fe", "r²SCAN": 1.074, "LDA": 1.066, "PBE0": 1.077, "ωB97M-V": 1.079, "Hartree–Fock": 1.102, "MP2": 1.073, "CCSD(T)": 1.082}, {"member": "Co", "r²SCAN": 1.07, "LDA": 1.063, "PBE0": 1.073, "ωB97M-V": 1.075, "Hartree–Fock": 1.092, "MP2": 1.072, "CCSD(T)": 1.077}, {"member": "Ni", "r²SCAN": 1.076, "LDA": 1.07, "PBE0": 1.078, "ωB97M-V": 1.08, "Hartree–Fock": 1.094, "MP2": 1.078, "CCSD(T)": 1.082}, {"member": "Cu", "r²SCAN": 1.097, "LDA": 1.093, "PBE0": 1.099, "ωB97M-V": 1.101, "Hartree–Fock": 1.109, "MP2": 1.102, "CCSD(T)": 1.102}, {"member": "Zn", "r²SCAN": 1.129, "LDA": 1.125, "PBE0": 1.131, "ωB97M-V": 1.133, "Hartree–Fock": 1.14, "MP2": 1.133, "CCSD(T)": 1.135}, {"member": "Ga", "r²SCAN": 1.156, "LDA": 1.151, "PBE0": 1.158, "ωB97M-V": 1.16, "Hartree–Fock": 1.17, "MP2": 1.16, "CCSD(T)": 1.162}, {"member": "Ge", "r²SCAN": 1.177, "LDA": 1.171, "PBE0": 1.179, "ωB97M-V": 1.181, "Hartree–Fock": 1.191, "MP2": 1.181, "CCSD(T)": 1.183}, {"member": "As", "r²SCAN": 1.199, "LDA": 1.193, "PBE0": 1.201, "ωB97M-V": 1.203, "Hartree–Fock": 1.215, "MP2": 1.203, "CCSD(T)": 1.205}, {"member": "Se", "r²SCAN": 1.218, "LDA": 1.211, "PBE0": 1.219, "ωB97M-V": 1.221, "Hartree–Fock": 1.233, "MP2": 1.221, "CCSD(T)": 1.223}, {"member": "Br", "r²SCAN": 1.24, "LDA": 1.234, "PBE0": 1.242, "ωB97M-V": 1.245, "Hartree–Fock": 1.257, "MP2": 1.249, "CCSD(T)": 1.251}, {"member": "Kr", "r²SCAN": 1.275, "LDA": 1.267, "PBE0": 1.276, "ωB97M-V": 1.28, "Hartree–Fock": 1.293, "MP2": 1.284, "CCSD(T)": 1.286}, {"member": "Rb", "r²SCAN": 1.286, "LDA": 1.277, "PBE0": 1.287, "ωB97M-V": 1.29, "Hartree–Fock": 1.308, "MP2": 1.294, "CCSD(T)": 1.297}, {"member": "Sr", "r²SCAN": 1.285, "LDA": 1.277, "PBE0": 1.287, "ωB97M-V": 1.292, "Hartree–Fock": 1.308, "MP2": 1.296, "CCSD(T)": 1.299}, {"member": "Y", "r²SCAN": 1.273, "LDA": 1.265, "PBE0": 1.274, "ωB97M-V": 1.278, "Hartree–Fock": 1.295, "MP2": 1.28, "CCSD(T)": 1.284}, {"member": "Zr", "r²SCAN": 1.26, "LDA": 1.251, "PBE0": 1.261, "ωB97M-V": 1.264, "Hartree–Fock": 1.282, "MP2": 1.265, "CCSD(T)": 1.269}, {"member": "Nb", "r²SCAN": 1.247, "LDA": 1.238, "PBE0": 1.248, "ωB97M-V": 1.25, "Hartree–Fock": 1.271, "MP2": 1.25, "CCSD(T)": 1.255}, {"member": "Mo", "r²SCAN": 1.236, "LDA": 1.227, "PBE0": 1.237, "ωB97M-V": 1.238, "Hartree–Fock": 1.26, "MP2": 1.238, "CCSD(T)": 1.243}, {"member": "Tc", "r²SCAN": 1.218, "LDA": 1.21, "PBE0": 1.219, "ωB97M-V": 1.221, "Hartree–Fock": 1.242, "MP2": 1.221, "CCSD(T)": 1.226}, {"member": "Ru", "r²SCAN": 1.203, "LDA": 1.196, "PBE0": 1.204, "ωB97M-V": 1.206, "Hartree–Fock": 1.223, "MP2": 1.204, "CCSD(T)": 1.209}, {"member": "Rh", "r²SCAN": 1.2, "LDA": 1.194, "PBE0": 1.202, "ωB97M-V": 1.203, "Hartree–Fock": 1.217, "MP2": 1.203, "CCSD(T)": 1.207}, {"member": "Pd", "r²SCAN": 1.208, "LDA": 1.203, "PBE0": 1.21, "ωB97M-V": 1.212, "Hartree–Fock": 1.221, "MP2": 1.212, "CCSD(T)": 1.214}, {"member": "Ag", "r²SCAN": 1.229, "LDA": 1.223, "PBE0": 1.23, "ωB97M-V": 1.232, "Hartree–Fock": 1.242, "MP2": 1.233, "CCSD(T)": 1.234}, {"member": "Cd", "r²SCAN": 1.253, "LDA": 1.248, "PBE0": 1.255, "ωB97M-V": 1.257, "Hartree–Fock": 1.266, "MP2": 1.258, "CCSD(T)": 1.26}, {"member": "In", "r²SCAN": 1.273, "LDA": 1.267, "PBE0": 1.274, "ωB97M-V": 1.276, "Hartree–Fock": 1.287, "MP2": 1.277, "CCSD(T)": 1.279}, {"member": "Sn", "r²SCAN": 1.292, "LDA": 1.284, "PBE0": 1.292, "ωB97M-V": 1.294, "Hartree–Fock": 1.306, "MP2": 1.295, "CCSD(T)": 1.297}, {"member": "Sb", "r²SCAN": 1.313, "LDA": 1.305, "PBE0": 1.313, "ωB97M-V": 1.316, "Hartree–Fock": 1.329, "MP2": 1.317, "CCSD(T)": 1.319}, {"member": "Te", "r²SCAN": 1.33, "LDA": 1.322, "PBE0": 1.33, "ωB97M-V": 1.333, "Hartree–Fock": 1.347, "MP2": 1.335, "CCSD(T)": 1.338}, {"member": "I", "r²SCAN": 1.352, "LDA": 1.343, "PBE0": 1.352, "ωB97M-V": 1.356, "Hartree–Fock": 1.369, "MP2": 1.358, "CCSD(T)": 1.361}, {"member": "Xe", "r²SCAN": 1.382, "LDA": 1.372, "PBE0": 1.383, "ωB97M-V": 1.387, "Hartree–Fock": 1.403, "MP2": 1.394, "CCSD(T)": 1.396}, {"member": "Ba", "r²SCAN": 1.376, "LDA": 1.368, "PBE0": 1.38, "ωB97M-V": 1.385, "Hartree–Fock": 1.407, "MP2": 1.395, "CCSD(T)": 1.398}, {"member": "La", "r²SCAN": 1.352, "LDA": 1.341, "PBE0": 1.356, "ωB97M-V": 1.359, "Hartree–Fock": 1.389, "MP2": 1.37, "CCSD(T)": 1.375}, {"member": "Lu", "r²SCAN": 1.267, "LDA": 1.261, "PBE0": 1.271, "ωB97M-V": 1.274, "Hartree–Fock": 1.291, "MP2": 1.269, "CCSD(T)": 1.277}, {"member": "Hf", "r²SCAN": 1.271, "LDA": 1.264, "PBE0": 1.274, "ωB97M-V": 1.277, "Hartree–Fock": 1.294, "MP2": 1.274, "CCSD(T)": 1.281}, {"member": "Ta", "r²SCAN": 1.269, "LDA": 1.262, "PBE0": 1.272, "ωB97M-V": 1.275, "Hartree–Fock": 1.293, "MP2": 1.273, "CCSD(T)": 1.279}, {"member": "W", "r²SCAN": 1.267, "LDA": 1.258, "PBE0": 1.268, "ωB97M-V": 1.27, "Hartree–Fock": 1.29, "MP2": 1.268, "CCSD(T)": 1.273}, {"member": "Re", "r²SCAN": 1.26, "LDA": 1.252, "PBE0": 1.262, "ωB97M-V": 1.264, "Hartree–Fock": 1.283, "MP2": 1.263, "CCSD(T)": 1.268}, {"member": "Os", "r²SCAN": 1.249, "LDA": 1.242, "PBE0": 1.251, "ωB97M-V": 1.253, "Hartree–Fock": 1.269, "MP2": 1.253, "CCSD(T)": 1.257}, {"member": "Ir", "r²SCAN": 1.249, "LDA": 1.242, "PBE0": 1.25, "ωB97M-V": 1.252, "Hartree–Fock": 1.265, "MP2": 1.253, "CCSD(T)": 1.256}, {"member": "Pt", "r²SCAN": 1.257, "LDA": 1.251, "PBE0": 1.258, "ωB97M-V": 1.26, "Hartree–Fock": 1.271, "MP2": 1.26, "CCSD(T)": 1.263}, {"member": "Au", "r²SCAN": 1.277, "LDA": 1.272, "PBE0": 1.279, "ωB97M-V": 1.28, "Hartree–Fock": 1.291, "MP2": 1.282, "CCSD(T)": 1.284}, {"member": "Hg", "r²SCAN": 1.303, "LDA": 1.298, "PBE0": 1.304, "ωB97M-V": 1.306, "Hartree–Fock": 1.315, "MP2": 1.308, "CCSD(T)": 1.31}, {"member": "Tl", "r²SCAN": 1.322, "LDA": 1.315, "PBE0": 1.322, "ωB97M-V": 1.324, "Hartree–Fock": 1.335, "MP2": 1.326, "CCSD(T)": 1.328}, {"member": "Pb", "r²SCAN": 1.339, "LDA": 1.331, "PBE0": 1.339, "ωB97M-V": 1.341, "Hartree–Fock": 1.353, "MP2": 1.343, "CCSD(T)": 1.345}, {"member": "Bi", "r²SCAN": 1.362, "LDA": 1.353, "PBE0": 1.361, "ωB97M-V": 1.363, "Hartree–Fock": 1.377, "MP2": 1.366, "CCSD(T)": 1.368}], "agreement": {"margin": 0.005, "all methods but Hartree–Fock": {"on_each_member's_sign": {"agree": 69, "disagree": 0}, "on_each_pair's_order": {"agree": 2266, "disagree": 1, "too_close_to_tell": 79}}, "all methods": {"on_each_member's_sign": {"agree": 69, "disagree": 0}, "on_each_pair's_order": {"agree": 2251, "disagree": 3, "too_close_to_tell": 92}}, "LDA against r²SCAN": {"on_each_member's_sign": {"agree": 69, "disagree": 0}, "on_each_pair's_order": {"agree": 2287, "disagree": 0, "too_close_to_tell": 59}, "mean_difference": -0.00683, "mean_absolute_difference_as_percent_of_the_mean_size": 0.6, "mean_absolute_difference_in_changes_between_members_as_percent_of_their_mean_size": 1.2}, "PBE0 against r²SCAN": {"on_each_member's_sign": {"agree": 69, "disagree": 0}, "on_each_pair's_order": {"agree": 2290, "disagree": 0, "too_close_to_tell": 56}, "mean_difference": 0.00154, "mean_absolute_difference_as_percent_of_the_mean_size": 0.1, "mean_absolute_difference_in_changes_between_members_as_percent_of_their_mean_size": 0.6}, "ωB97M-V against r²SCAN": {"on_each_member's_sign": {"agree": 69, "disagree": 0}, "on_each_pair's_order": {"agree": 2288, "disagree": 0, "too_close_to_tell": 58}, "mean_difference": 0.00383, "mean_absolute_difference_as_percent_of_the_mean_size": 0.3, "mean_absolute_difference_in_changes_between_members_as_percent_of_their_mean_size": 1.0}, "MP2 against r²SCAN": {"on_each_member's_sign": {"agree": 69, "disagree": 0}, "on_each_pair's_order": {"agree": 2281, "disagree": 0, "too_close_to_tell": 65}, "mean_difference": 0.00504, "mean_absolute_difference_as_percent_of_the_mean_size": 0.4, "mean_absolute_difference_in_changes_between_members_as_percent_of_their_mean_size": 2.0}, "CCSD(T) against r²SCAN": {"on_each_member's_sign": {"agree": 69, "disagree": 0}, "on_each_pair's_order": {"agree": 2282, "disagree": 1, "too_close_to_tell": 63}, "mean_difference": 0.00778, "mean_absolute_difference_as_percent_of_the_mean_size": 0.7, "mean_absolute_difference_in_changes_between_members_as_percent_of_their_mean_size": 2.0}, "Hartree–Fock against r²SCAN": {"on_each_member's_sign": {"agree": 69, "disagree": 0}, "on_each_pair's_order": {"agree": 2268, "disagree": 3, "too_close_to_tell": 75}, "mean_difference": 0.0179, "mean_absolute_difference_as_percent_of_the_mean_size": 1.5, "mean_absolute_difference_in_changes_between_members_as_percent_of_their_mean_size": 4.1}}}, {"quantity": "the closest approach at 100 eV less the ZBL formula's, in % of that", "methods_and_checks": [{"for": ["H", "He", "Li", "Be", "B", "C", "N", "O", "F", "Ne", "Na", "Mg", "Al", "Si", "P", "S", "Cl", "Ar", "K", "Ca", "Sc", "Ti", "V", "Cr", "Mn", "Fe", "Co", "Ni", "Cu", "Zn", "Ga", "Ge", "As", "Se", "Br", "Kr", "Rb", "Sr", "Y", "Zr", "Nb", "Mo", "Ru", "Rh", "Pd", "Ag", "Cd", "In", "Sn", "Sb", "Te", "I", "Xe", "Ba", "La", "Lu", "Hf", "Ta", "W", "Re", "Os", "Ir", "Pt", "Au", "Hg", "Tl", "Pb", "Bi"], "about": "All-electron calculations in PySCF, spin-unrestricted, with scalar relativity (spin-free X2C), Gaussian nuclei, density fitting and no spin–orbit coupling. The basis is Dyall's uncontracted all-electron triple-zeta one, to which we added even-tempered diffuse functions, and d and f functions in its gaps. It has no counterpoise correction. Of the functionals, r²SCAN is the main one, and only ωB97M-V has a term for dispersion. At each distance r²SCAN searched the spins and the numbers of filled σ, π, δ and φ orbitals, in the like double-zeta basis, with real orbitals and the symmetry C2v. It moved one electron at a time, tried the neighbouring distances' configurations and orbitals, and tried opposite spins on the two atoms. The other methods ranked up to twelve of its configurations within 2 eV of its lowest, in that basis. Its own lowest few and each of theirs were then run in the triple-zeta basis, where each method gives its lowest. They all start from r²SCAN's orbitals, so they can miss a state that it puts higher or lacks, as where Hartree–Fock would part the two spins further, or slide into another of the same symmetry. No solution's stability was tested, so one may be a saddle point, and too high. For each free atom, up to eight within 2 eV were run in every method. A d-block atom was also run from every high-spin filling of its s and d orbitals, and of their hybrids. Under about 100 eV, Hartree–Fock then made a like search of its own for the pair, and gives the lower of its two results. MP2 and CCSD(T) weren't run on that search's states. The turning point of a head-on collision with that energy in the centre-of-mass frame, by interpolating each method's energies. MP2 and CCSD(T) freeze the inner shells of heavy pairs. Hartree–Fock has no correlation, so it's also tallied apart. Pairs of noble gases missed our check against 26 curves of 14 pairs, which were fitted to the scattering of fast beams between 1954 and 1974, and mostly come from one review (Leonas, Sov. Phys. Usp. 15, 266 (1973)). At the middles of those curves, from 0.4 to 78 eV, r²SCAN's closest approach is off by a mean 5.4% (the mark was 5%, the signed mean is +3.7% and the worst 13%), CCSD(T)'s by 5.4% and the ZBL formula's by 9.7%. In its changes between pairs, of a mean 0.61 Å, r²SCAN is off by 21% (the mark was a third), with the right sign in 219 of the 222 over 0.1 Å. Other pairs are unchecked."}, {"for": ["Tc"], "about": "All-electron calculations in PySCF, spin-unrestricted, with scalar relativity (spin-free X2C), Gaussian nuclei, density fitting and no spin–orbit coupling. The basis is Dyall's uncontracted all-electron triple-zeta one, to which we added even-tempered diffuse functions, and d and f functions in its gaps. It has no counterpoise correction. Of the functionals, r²SCAN is the main one, and only ωB97M-V has a term for dispersion. At each distance r²SCAN searched the spins and the numbers of filled σ, π, δ and φ orbitals, in the like double-zeta basis, with real orbitals and the symmetry C2v. It moved one electron at a time, tried the neighbouring distances' configurations and orbitals, and tried opposite spins on the two atoms. The other methods ranked up to twelve of its configurations within 2 eV of its lowest, in that basis. Its own lowest few and each of theirs were then run in the triple-zeta basis, where each method gives its lowest. They all start from r²SCAN's orbitals, so they can miss a state that it puts higher or lacks, as where Hartree–Fock would part the two spins further, or slide into another of the same symmetry. No solution's stability was tested, so one may be a saddle point, and too high. For each free atom, up to eight within 2 eV were run in every method. A d-block atom was also run from every high-spin filling of its s and d orbitals, and of their hybrids. Under about 100 eV, Hartree–Fock then made a like search of its own for the pair, and gives the lower of its two results. MP2 and CCSD(T) weren't run on that search's states. Since r²SCAN doesn't keep Tc's d⁵s², every method, with MP2 and CCSD(T), was also run under about 15 eV from the free atoms' Hartree–Fock orbitals, with Tc in that state and any spins opposed, and gives its lowest result. The turning point of a head-on collision with that energy in the centre-of-mass frame, by interpolating each method's energies. MP2 and CCSD(T) freeze the inner shells of heavy pairs. Hartree–Fock has no correlation, so it's also tallied apart. Pairs of noble gases missed our check against 26 curves of 14 pairs, which were fitted to the scattering of fast beams between 1954 and 1974, and mostly come from one review (Leonas, Sov. Phys. Usp. 15, 266 (1973)). At the middles of those curves, from 0.4 to 78 eV, r²SCAN's closest approach is off by a mean 5.4% (the mark was 5%, the signed mean is +3.7% and the worst 13%), CCSD(T)'s by 5.4% and the ZBL formula's by 9.7%. In its changes between pairs, of a mean 0.61 Å, r²SCAN is off by 21% (the mark was a third), with the right sign in 219 of the 222 over 0.1 Å. Other pairs are unchecked."}], "members": [{"member": "H", "r²SCAN": 2.2, "LDA": 1.9, "PBE0": 2.4, "ωB97M-V": 2.4, "Hartree–Fock": 3.6, "MP2": 2.8, "CCSD(T)": 2.8}, {"member": "He", "r²SCAN": 3.2, "LDA": 2.9, "PBE0": 3.3, "ωB97M-V": 3.4, "Hartree–Fock": 4.2, "MP2": 3.7, "CCSD(T)": 3.6}, {"member": "Li", "r²SCAN": 3.3, "LDA": 2.9, "PBE0": 3.5, "ωB97M-V": 3.7, "Hartree–Fock": 4.7, "MP2": 4.0, "CCSD(T)": 4.0}, {"member": "Be", "r²SCAN": 3.8, "LDA": 3.2, "PBE0": 4.0, "ωB97M-V": 4.2, "Hartree–Fock": 5.4, "MP2": 4.5, "CCSD(T)": 4.6}, {"member": "B", "r²SCAN": 2.1, "LDA": 1.5, "PBE0": 2.3, "ωB97M-V": 2.5, "Hartree–Fock": 3.9, "MP2": 2.8, "CCSD(T)": 2.9}, {"member": "C", "r²SCAN": -0.2, "LDA": -0.9, "PBE0": -0.1, "ωB97M-V": 0.0, "Hartree–Fock": 1.5, "MP2": 0.2, "CCSD(T)": 0.4}, {"member": "N", "r²SCAN": -1.7, "LDA": -2.3, "PBE0": -1.6, "ωB97M-V": -1.4, "Hartree–Fock": -0.2, "MP2": -1.3, "CCSD(T)": -1.1}, {"member": "O", "r²SCAN": -3.2, "LDA": -3.8, "PBE0": -3.1, "ωB97M-V": -3.0, "Hartree–Fock": -2.0, "MP2": -2.9, "CCSD(T)": -2.7}, {"member": "F", "r²SCAN": -3.5, "LDA": -4.1, "PBE0": -3.5, "ωB97M-V": -3.4, "Hartree–Fock": -2.6, "MP2": -3.3, "CCSD(T)": -3.2}, {"member": "Ne", "r²SCAN": -1.2, "LDA": -1.7, "PBE0": -1.2, "ωB97M-V": -1.0, "Hartree–Fock": -0.5, "MP2": -0.9, "CCSD(T)": -0.9}, {"member": "Na", "r²SCAN": 1.0, "LDA": 0.4, "PBE0": 1.0, "ωB97M-V": 1.2, "Hartree–Fock": 1.9, "MP2": 1.4, "CCSD(T)": 1.3}, {"member": "Mg", "r²SCAN": 3.7, "LDA": 3.1, "PBE0": 3.8, "ωB97M-V": 4.1, "Hartree–Fock": 4.7, "MP2": 4.3, "CCSD(T)": 4.2}, {"member": "Al", "r²SCAN": 5.4, "LDA": 4.9, "PBE0": 5.5, "ωB97M-V": 5.8, "Hartree–Fock": 6.6, "MP2": 5.9, "CCSD(T)": 6.0}, {"member": "Si", "r²SCAN": 6.0, "LDA": 5.4, "PBE0": 6.0, "ωB97M-V": 6.2, "Hartree–Fock": 7.4, "MP2": 6.6, "CCSD(T)": 6.6}, {"member": "P", "r²SCAN": 5.7, "LDA": 5.1, "PBE0": 5.8, "ωB97M-V": 5.9, "Hartree–Fock": 7.3, "MP2": 6.4, "CCSD(T)": 6.5}, {"member": "S", "r²SCAN": 5.3, "LDA": 4.7, "PBE0": 5.4, "ωB97M-V": 5.6, "Hartree–Fock": 6.9, "MP2": 5.9, "CCSD(T)": 6.0}, {"member": "Cl", "r²SCAN": 5.7, "LDA": 5.0, "PBE0": 5.8, "ωB97M-V": 6.0, "Hartree–Fock": 7.2, "MP2": 6.3, "CCSD(T)": 6.4}, {"member": "Ar", "r²SCAN": 7.1, "LDA": 6.4, "PBE0": 7.2, "ωB97M-V": 7.5, "Hartree–Fock": 8.8, "MP2": 7.8, "CCSD(T)": 7.9}, {"member": "K", "r²SCAN": 6.4, "LDA": 5.7, "PBE0": 6.6, "ωB97M-V": 6.8, "Hartree–Fock": 8.5, "MP2": 7.2, "CCSD(T)": 7.3}, {"member": "Ca", "r²SCAN": 4.6, "LDA": 4.0, "PBE0": 4.9, "ωB97M-V": 5.2, "Hartree–Fock": 6.9, "MP2": 5.6, "CCSD(T)": 5.7}, {"member": "Sc", "r²SCAN": 2.2, "LDA": 1.5, "PBE0": 2.5, "ωB97M-V": 2.8, "Hartree–Fock": 4.5, "MP2": 2.9, "CCSD(T)": 3.2}, {"member": "Ti", "r²SCAN": 0.1, "LDA": -0.7, "PBE0": 0.3, "ωB97M-V": 0.5, "Hartree–Fock": 2.4, "MP2": 0.5, "CCSD(T)": 0.9}, {"member": "V", "r²SCAN": -2.0, "LDA": -2.7, "PBE0": -1.8, "ωB97M-V": -1.7, "Hartree–Fock": 0.3, "MP2": -1.7, "CCSD(T)": -1.3}, {"member": "Cr", "r²SCAN": -3.7, "LDA": -4.5, "PBE0": -3.5, "ωB97M-V": -3.4, "Hartree–Fock": -1.3, "MP2": -3.6, "CCSD(T)": -3.1}, {"member": "Mn", "r²SCAN": -5.5, "LDA": -6.3, "PBE0": -5.3, "ωB97M-V": -5.1, "Hartree–Fock": -2.8, "MP2": -5.4, "CCSD(T)": -4.7}, {"member": "Fe", "r²SCAN": -7.4, "LDA": -8.1, "PBE0": -7.1, "ωB97M-V": -7.0, "Hartree–Fock": -5.0, "MP2": -7.5, "CCSD(T)": -6.7}, {"member": "Co", "r²SCAN": -8.2, "LDA": -8.8, "PBE0": -8.0, "ωB97M-V": -7.8, "Hartree–Fock": -6.3, "MP2": -8.0, "CCSD(T)": -7.6}, {"member": "Ni", "r²SCAN": -8.2, "LDA": -8.7, "PBE0": -8.0, "ωB97M-V": -7.9, "Hartree–Fock": -6.7, "MP2": -8.0, "CCSD(T)": -7.7}, {"member": "Cu", "r²SCAN": -6.8, "LDA": -7.2, "PBE0": -6.6, "ωB97M-V": -6.5, "Hartree–Fock": -5.9, "MP2": -6.4, "CCSD(T)": -6.4}, {"member": "Zn", "r²SCAN": -4.6, "LDA": -4.9, "PBE0": -4.4, "ωB97M-V": -4.2, "Hartree–Fock": -3.6, "MP2": -4.2, "CCSD(T)": -4.1}, {"member": "Ga", "r²SCAN": -2.7, "LDA": -3.1, "PBE0": -2.5, "ωB97M-V": -2.4, "Hartree–Fock": -1.6, "MP2": -2.4, "CCSD(T)": -2.2}, {"member": "Ge", "r²SCAN": -1.4, "LDA": -1.9, "PBE0": -1.2, "ωB97M-V": -1.1, "Hartree–Fock": -0.2, "MP2": -1.1, "CCSD(T)": -0.9}, {"member": "As", "r²SCAN": 0.1, "LDA": -0.5, "PBE0": 0.2, "ωB97M-V": 0.4, "Hartree–Fock": 1.4, "MP2": 0.3, "CCSD(T)": 0.5}, {"member": "Se", "r²SCAN": 1.2, "LDA": 0.6, "PBE0": 1.3, "ωB97M-V": 1.5, "Hartree–Fock": 2.5, "MP2": 1.5, "CCSD(T)": 1.7}, {"member": "Br", "r²SCAN": 2.7, "LDA": 2.1, "PBE0": 2.8, "ωB97M-V": 3.1, "Hartree–Fock": 4.1, "MP2": 3.4, "CCSD(T)": 3.6}, {"member": "Kr", "r²SCAN": 5.2, "LDA": 4.5, "PBE0": 5.3, "ωB97M-V": 5.6, "Hartree–Fock": 6.7, "MP2": 5.9, "CCSD(T)": 6.1}, {"member": "Rb", "r²SCAN": 5.7, "LDA": 4.9, "PBE0": 5.8, "ωB97M-V": 6.1, "Hartree–Fock": 7.5, "MP2": 6.4, "CCSD(T)": 6.6}, {"member": "Sr", "r²SCAN": 5.3, "LDA": 4.7, "PBE0": 5.5, "ωB97M-V": 5.8, "Hartree–Fock": 7.2, "MP2": 6.2, "CCSD(T)": 6.4}, {"member": "Y", "r²SCAN": 3.9, "LDA": 3.3, "PBE0": 4.1, "ωB97M-V": 4.4, "Hartree–Fock": 5.7, "MP2": 4.5, "CCSD(T)": 4.8}, {"member": "Zr", "r²SCAN": 2.5, "LDA": 1.8, "PBE0": 2.6, "ωB97M-V": 2.9, "Hartree–Fock": 4.4, "MP2": 3.0, "CCSD(T)": 3.3}, {"member": "Nb", "r²SCAN": 1.2, "LDA": 0.5, "PBE0": 1.3, "ωB97M-V": 1.5, "Hartree–Fock": 3.1, "MP2": 1.4, "CCSD(T)": 1.8}, {"member": "Mo", "r²SCAN": 0.0, "LDA": -0.7, "PBE0": 0.1, "ωB97M-V": 0.2, "Hartree–Fock": 1.9, "MP2": 0.2, "CCSD(T)": 0.5}, {"member": "Tc", "r²SCAN": -1.8, "LDA": -2.4, "PBE0": -1.7, "ωB97M-V": -1.5, "Hartree–Fock": 0.2, "MP2": -1.5, "CCSD(T)": -1.1}, {"member": "Ru", "r²SCAN": -3.2, "LDA": -3.8, "PBE0": -3.1, "ωB97M-V": -3.0, "Hartree–Fock": -1.6, "MP2": -3.2, "CCSD(T)": -2.8}, {"member": "Rh", "r²SCAN": -3.7, "LDA": -4.2, "PBE0": -3.6, "ωB97M-V": -3.5, "Hartree–Fock": -2.4, "MP2": -3.5, "CCSD(T)": -3.2}, {"member": "Pd", "r²SCAN": -3.3, "LDA": -3.8, "PBE0": -3.2, "ωB97M-V": -3.0, "Hartree–Fock": -2.3, "MP2": -3.0, "CCSD(T)": -2.9}, {"member": "Ag", "r²SCAN": -2.0, "LDA": -2.4, "PBE0": -1.9, "ωB97M-V": -1.7, "Hartree–Fock": -0.9, "MP2": -1.7, "CCSD(T)": -1.5}, {"member": "Cd", "r²SCAN": -0.3, "LDA": -0.7, "PBE0": -0.2, "ωB97M-V": 0.0, "Hartree–Fock": 0.7, "MP2": 0.1, "CCSD(T)": 0.2}, {"member": "In", "r²SCAN": 1.1, "LDA": 0.6, "PBE0": 1.2, "ωB97M-V": 1.3, "Hartree–Fock": 2.2, "MP2": 1.4, "CCSD(T)": 1.6}, {"member": "Sn", "r²SCAN": 2.3, "LDA": 1.7, "PBE0": 2.3, "ωB97M-V": 2.5, "Hartree–Fock": 3.5, "MP2": 2.5, "CCSD(T)": 2.7}, {"member": "Sb", "r²SCAN": 3.7, "LDA": 3.1, "PBE0": 3.7, "ωB97M-V": 3.9, "Hartree–Fock": 5.0, "MP2": 4.1, "CCSD(T)": 4.2}, {"member": "Te", "r²SCAN": 4.9, "LDA": 4.2, "PBE0": 4.9, "ωB97M-V": 5.1, "Hartree–Fock": 6.2, "MP2": 5.3, "CCSD(T)": 5.5}, {"member": "I", "r²SCAN": 6.3, "LDA": 5.7, "PBE0": 6.4, "ωB97M-V": 6.7, "Hartree–Fock": 7.7, "MP2": 6.8, "CCSD(T)": 7.0}, {"member": "Xe", "r²SCAN": 8.5, "LDA": 7.7, "PBE0": 8.5, "ωB97M-V": 8.9, "Hartree–Fock": 10.1, "MP2": 9.4, "CCSD(T)": 9.5}, {"member": "Ba", "r²SCAN": 7.6, "LDA": 6.9, "PBE0": 7.9, "ωB97M-V": 8.3, "Hartree–Fock": 9.9, "MP2": 9.1, "CCSD(T)": 9.2}, {"member": "La", "r²SCAN": 5.4, "LDA": 4.6, "PBE0": 5.7, "ωB97M-V": 6.0, "Hartree–Fock": 8.3, "MP2": 6.9, "CCSD(T)": 7.2}, {"member": "Lu", "r²SCAN": -3.5, "LDA": -4.0, "PBE0": -3.2, "ωB97M-V": -3.0, "Hartree–Fock": -1.8, "MP2": -3.4, "CCSD(T)": -2.8}, {"member": "Hf", "r²SCAN": -3.4, "LDA": -3.9, "PBE0": -3.2, "ωB97M-V": -2.9, "Hartree–Fock": -1.7, "MP2": -3.2, "CCSD(T)": -2.6}, {"member": "Ta", "r²SCAN": -3.7, "LDA": -4.2, "PBE0": -3.5, "ωB97M-V": -3.2, "Hartree–Fock": -1.9, "MP2": -3.4, "CCSD(T)": -3.0}, {"member": "W", "r²SCAN": -4.0, "LDA": -4.7, "PBE0": -3.9, "ωB97M-V": -3.8, "Hartree–Fock": -2.2, "MP2": -3.9, "CCSD(T)": -3.5}, {"member": "Re", "r²SCAN": -4.7, "LDA": -5.2, "PBE0": -4.5, "ωB97M-V": -4.3, "Hartree–Fock": -2.9, "MP2": -4.4, "CCSD(T)": -4.0}, {"member": "Os", "r²SCAN": -5.6, "LDA": -6.2, "PBE0": -5.5, "ωB97M-V": -5.3, "Hartree–Fock": -4.1, "MP2": -5.3, "CCSD(T)": -5.0}, {"member": "Ir", "r²SCAN": -5.7, "LDA": -6.3, "PBE0": -5.7, "ωB97M-V": -5.5, "Hartree–Fock": -4.5, "MP2": -5.5, "CCSD(T)": -5.2}, {"member": "Pt", "r²SCAN": -5.3, "LDA": -5.7, "PBE0": -5.2, "ωB97M-V": -5.1, "Hartree–Fock": -4.2, "MP2": -5.0, "CCSD(T)": -4.8}, {"member": "Au", "r²SCAN": -3.9, "LDA": -4.3, "PBE0": -3.8, "ωB97M-V": -3.6, "Hartree–Fock": -2.9, "MP2": -3.5, "CCSD(T)": -3.4}, {"member": "Hg", "r²SCAN": -2.1, "LDA": -2.5, "PBE0": -2.0, "ωB97M-V": -1.8, "Hartree–Fock": -1.2, "MP2": -1.7, "CCSD(T)": -1.5}, {"member": "Tl", "r²SCAN": -0.8, "LDA": -1.3, "PBE0": -0.7, "ωB97M-V": -0.6, "Hartree–Fock": 0.2, "MP2": -0.4, "CCSD(T)": -0.3}, {"member": "Pb", "r²SCAN": 0.4, "LDA": -0.2, "PBE0": 0.4, "ωB97M-V": 0.5, "Hartree–Fock": 1.5, "MP2": 0.7, "CCSD(T)": 0.8}, {"member": "Bi", "r²SCAN": 1.9, "LDA": 1.3, "PBE0": 1.9, "ωB97M-V": 2.1, "Hartree–Fock": 3.1, "MP2": 2.3, "CCSD(T)": 2.4}], "agreement": {"margin": 0.5, "all methods but Hartree–Fock": {"on_each_member's_sign": {"agree": 60, "disagree": 1, "too_close_to_tell": 8}, "on_each_pair's_order": {"agree": 2137, "disagree": 1, "too_close_to_tell": 208}}, "all methods": {"on_each_member's_sign": {"agree": 55, "disagree": 4, "too_close_to_tell": 10}, "on_each_pair's_order": {"agree": 2085, "disagree": 9, "too_close_to_tell": 252}}, "LDA against r²SCAN": {"on_each_member's_sign": {"agree": 61, "disagree": 0, "too_close_to_tell": 8}, "on_each_pair's_order": {"agree": 2164, "disagree": 0, "too_close_to_tell": 182}, "mean_difference": -0.584, "mean_absolute_difference_as_percent_of_the_mean_size": 15.8, "mean_absolute_difference_in_changes_between_members_as_percent_of_their_mean_size": 2.8}, "PBE0 against r²SCAN": {"on_each_member's_sign": {"agree": 63, "disagree": 0, "too_close_to_tell": 6}, "on_each_pair's_order": {"agree": 2169, "disagree": 0, "too_close_to_tell": 177}, "mean_difference": 0.13, "mean_absolute_difference_as_percent_of_the_mean_size": 3.5, "mean_absolute_difference_in_changes_between_members_as_percent_of_their_mean_size": 1.8}, "ωB97M-V against r²SCAN": {"on_each_member's_sign": {"agree": 63, "disagree": 0, "too_close_to_tell": 6}, "on_each_pair's_order": {"agree": 2167, "disagree": 0, "too_close_to_tell": 179}, "mean_difference": 0.326, "mean_absolute_difference_as_percent_of_the_mean_size": 8.8, "mean_absolute_difference_in_changes_between_members_as_percent_of_their_mean_size": 2.7}, "MP2 against r²SCAN": {"on_each_member's_sign": {"agree": 62, "disagree": 0, "too_close_to_tell": 7}, "on_each_pair's_order": {"agree": 2162, "disagree": 0, "too_close_to_tell": 184}, "mean_difference": 0.442, "mean_absolute_difference_as_percent_of_the_mean_size": 12.0, "mean_absolute_difference_in_changes_between_members_as_percent_of_their_mean_size": 6.1}, "CCSD(T) against r²SCAN": {"on_each_member's_sign": {"agree": 62, "disagree": 0, "too_close_to_tell": 7}, "on_each_pair's_order": {"agree": 2157, "disagree": 1, "too_close_to_tell": 188}, "mean_difference": 0.657, "mean_absolute_difference_as_percent_of_the_mean_size": 17.8, "mean_absolute_difference_in_changes_between_members_as_percent_of_their_mean_size": 5.2}, "Hartree–Fock against r²SCAN": {"on_each_member's_sign": {"agree": 57, "disagree": 0, "too_close_to_tell": 12}, "on_each_pair's_order": {"agree": 2105, "disagree": 6, "too_close_to_tell": 235}, "mean_difference": 1.54, "mean_absolute_difference_as_percent_of_the_mean_size": 41.6, "mean_absolute_difference_in_changes_between_members_as_percent_of_their_mean_size": 10.8}}}, {"quantity": "the closest approach at 1000 eV, in Å", "methods_and_checks": [{"for": ["H", "He", "Li", "Be", "B", "C", "N", "O", "F", "Ne", "Na", "Mg", "Al", "Si", "P", "S", "Cl", "Ar", "K", "Ca", "Sc", "Ti", "V", "Cr", "Mn", "Fe", "Co", "Ni", "Cu", "Zn", "Ga", "Ge", "As", "Se", "Br", "Kr", "Rb", "Sr", "Y", "Zr", "Nb", "Mo", "Ru", "Rh", "Pd", "Ag", "Cd", "In", "Sn", "Sb", "Te", "I", "Xe", "Ba", "La", "Lu", "Hf", "Ta", "W", "Re", "Os", "Ir", "Pt", "Au", "Hg", "Tl", "Pb", "Bi"], "about": "All-electron calculations in PySCF, spin-unrestricted, with scalar relativity (spin-free X2C), Gaussian nuclei, density fitting and no spin–orbit coupling. The basis is Dyall's uncontracted all-electron triple-zeta one, to which we added even-tempered diffuse functions, and d and f functions in its gaps. It has no counterpoise correction. Of the functionals, r²SCAN is the main one, and only ωB97M-V has a term for dispersion. At each distance r²SCAN searched the spins and the numbers of filled σ, π, δ and φ orbitals, in the like double-zeta basis, with real orbitals and the symmetry C2v. It moved one electron at a time, tried the neighbouring distances' configurations and orbitals, and tried opposite spins on the two atoms. The other methods ranked up to twelve of its configurations within 2 eV of its lowest, in that basis. Its own lowest few and each of theirs were then run in the triple-zeta basis, where each method gives its lowest. They all start from r²SCAN's orbitals, so they can miss a state that it puts higher or lacks, as where Hartree–Fock would part the two spins further, or slide into another of the same symmetry. No solution's stability was tested, so one may be a saddle point, and too high. For each free atom, up to eight within 2 eV were run in every method. A d-block atom was also run from every high-spin filling of its s and d orbitals, and of their hybrids. Under about 100 eV, Hartree–Fock then made a like search of its own for the pair, and gives the lower of its two results. MP2 and CCSD(T) weren't run on that search's states. The turning point of a head-on collision with that energy in the centre-of-mass frame, by interpolating each method's energies. MP2 and CCSD(T) freeze the inner shells of heavy pairs. Hartree–Fock has no correlation, so it's also tallied apart. Pairs of noble gases missed our check against 26 curves of 14 pairs, which were fitted to the scattering of fast beams between 1954 and 1974, and mostly come from one review (Leonas, Sov. Phys. Usp. 15, 266 (1973)). At the middles of those curves, from 0.4 to 78 eV, r²SCAN's closest approach is off by a mean 5.4% (the mark was 5%, the signed mean is +3.7% and the worst 13%), CCSD(T)'s by 5.4% and the ZBL formula's by 9.7%. In its changes between pairs, of a mean 0.61 Å, r²SCAN is off by 21% (the mark was a third), with the right sign in 219 of the 222 over 0.1 Å. Other pairs are unchecked."}, {"for": ["Tc"], "about": "All-electron calculations in PySCF, spin-unrestricted, with scalar relativity (spin-free X2C), Gaussian nuclei, density fitting and no spin–orbit coupling. The basis is Dyall's uncontracted all-electron triple-zeta one, to which we added even-tempered diffuse functions, and d and f functions in its gaps. It has no counterpoise correction. Of the functionals, r²SCAN is the main one, and only ωB97M-V has a term for dispersion. At each distance r²SCAN searched the spins and the numbers of filled σ, π, δ and φ orbitals, in the like double-zeta basis, with real orbitals and the symmetry C2v. It moved one electron at a time, tried the neighbouring distances' configurations and orbitals, and tried opposite spins on the two atoms. The other methods ranked up to twelve of its configurations within 2 eV of its lowest, in that basis. Its own lowest few and each of theirs were then run in the triple-zeta basis, where each method gives its lowest. They all start from r²SCAN's orbitals, so they can miss a state that it puts higher or lacks, as where Hartree–Fock would part the two spins further, or slide into another of the same symmetry. No solution's stability was tested, so one may be a saddle point, and too high. For each free atom, up to eight within 2 eV were run in every method. A d-block atom was also run from every high-spin filling of its s and d orbitals, and of their hybrids. Under about 100 eV, Hartree–Fock then made a like search of its own for the pair, and gives the lower of its two results. MP2 and CCSD(T) weren't run on that search's states. Since r²SCAN doesn't keep Tc's d⁵s², every method, with MP2 and CCSD(T), was also run under about 15 eV from the free atoms' Hartree–Fock orbitals, with Tc in that state and any spins opposed, and gives its lowest result. The turning point of a head-on collision with that energy in the centre-of-mass frame, by interpolating each method's energies. MP2 and CCSD(T) freeze the inner shells of heavy pairs. Hartree–Fock has no correlation, so it's also tallied apart. Pairs of noble gases missed our check against 26 curves of 14 pairs, which were fitted to the scattering of fast beams between 1954 and 1974, and mostly come from one review (Leonas, Sov. Phys. Usp. 15, 266 (1973)). At the middles of those curves, from 0.4 to 78 eV, r²SCAN's closest approach is off by a mean 5.4% (the mark was 5%, the signed mean is +3.7% and the worst 13%), CCSD(T)'s by 5.4% and the ZBL formula's by 9.7%. In its changes between pairs, of a mean 0.61 Å, r²SCAN is off by 21% (the mark was a third), with the right sign in 219 of the 222 over 0.1 Å. Other pairs are unchecked."}], "members": [{"member": "H", "r²SCAN": 0.216, "LDA": 0.215, "PBE0": 0.216, "ωB97M-V": 0.216, "Hartree–Fock": 0.216, "MP2": 0.216, "CCSD(T)": 0.216}, {"member": "He", "r²SCAN": 0.295, "LDA": 0.295, "PBE0": 0.295, "ωB97M-V": 0.295, "Hartree–Fock": 0.296, "MP2": 0.295, "CCSD(T)": 0.295}, {"member": "Li", "r²SCAN": 0.345, "LDA": 0.345, "PBE0": 0.345, "ωB97M-V": 0.345, "Hartree–Fock": 0.346, "MP2": 0.346, "CCSD(T)": 0.346}, {"member": "Be", "r²SCAN": 0.384, "LDA": 0.383, "PBE0": 0.384, "ωB97M-V": 0.385, "Hartree–Fock": 0.386, "MP2": 0.385, "CCSD(T)": 0.385}, {"member": "B", "r²SCAN": 0.415, "LDA": 0.414, "PBE0": 0.416, "ωB97M-V": 0.416, "Hartree–Fock": 0.418, "MP2": 0.416, "CCSD(T)": 0.416}, {"member": "C", "r²SCAN": 0.44, "LDA": 0.439, "PBE0": 0.44, "ωB97M-V": 0.44, "Hartree–Fock": 0.442, "MP2": 0.44, "CCSD(T)": 0.441}, {"member": "N", "r²SCAN": 0.46, "LDA": 0.459, "PBE0": 0.46, "ωB97M-V": 0.46, "Hartree–Fock": 0.462, "MP2": 0.46, "CCSD(T)": 0.46}, {"member": "O", "r²SCAN": 0.477, "LDA": 0.476, "PBE0": 0.477, "ωB97M-V": 0.477, "Hartree–Fock": 0.478, "MP2": 0.477, "CCSD(T)": 0.477}, {"member": "F", "r²SCAN": 0.493, "LDA": 0.492, "PBE0": 0.493, "ωB97M-V": 0.493, "Hartree–Fock": 0.494, "MP2": 0.494, "CCSD(T)": 0.494}, {"member": "Ne", "r²SCAN": 0.51, "LDA": 0.508, "PBE0": 0.51, "ωB97M-V": 0.51, "Hartree–Fock": 0.512, "MP2": 0.511, "CCSD(T)": 0.511}, {"member": "Na", "r²SCAN": 0.525, "LDA": 0.524, "PBE0": 0.525, "ωB97M-V": 0.526, "Hartree–Fock": 0.528, "MP2": 0.527, "CCSD(T)": 0.527}, {"member": "Mg", "r²SCAN": 0.54, "LDA": 0.539, "PBE0": 0.54, "ωB97M-V": 0.541, "Hartree–Fock": 0.543, "MP2": 0.541, "CCSD(T)": 0.542}, {"member": "Al", "r²SCAN": 0.553, "LDA": 0.552, "PBE0": 0.553, "ωB97M-V": 0.554, "Hartree–Fock": 0.556, "MP2": 0.554, "CCSD(T)": 0.555}, {"member": "Si", "r²SCAN": 0.565, "LDA": 0.563, "PBE0": 0.565, "ωB97M-V": 0.565, "Hartree–Fock": 0.568}, {"member": "P", "r²SCAN": 0.575, "LDA": 0.573, "PBE0": 0.575, "ωB97M-V": 0.575, "Hartree–Fock": 0.578}, {"member": "S", "r²SCAN": 0.584, "LDA": 0.582, "PBE0": 0.584, "ωB97M-V": 0.584, "Hartree–Fock": 0.587, "MP2": 0.585, "CCSD(T)": 0.586}, {"member": "Cl", "r²SCAN": 0.592, "LDA": 0.59, "PBE0": 0.592, "ωB97M-V": 0.592, "Hartree–Fock": 0.594, "MP2": 0.593, "CCSD(T)": 0.593}, {"member": "Ar", "r²SCAN": 0.599, "LDA": 0.598, "PBE0": 0.599, "ωB97M-V": 0.6, "Hartree–Fock": 0.602, "MP2": 0.601, "CCSD(T)": 0.601}, {"member": "K", "r²SCAN": 0.606, "LDA": 0.604, "PBE0": 0.606, "ωB97M-V": 0.606, "Hartree–Fock": 0.608, "MP2": 0.607, "CCSD(T)": 0.607}, {"member": "Ca", "r²SCAN": 0.61, "LDA": 0.608, "PBE0": 0.61, "ωB97M-V": 0.61, "Hartree–Fock": 0.612, "MP2": 0.611, "CCSD(T)": 0.611}, {"member": "Sc", "r²SCAN": 0.612, "LDA": 0.61, "PBE0": 0.612, "ωB97M-V": 0.612, "Hartree–Fock": 0.614, "MP2": 0.613, "CCSD(T)": 0.613}, {"member": "Ti", "r²SCAN": 0.613, "LDA": 0.612, "PBE0": 0.613, "ωB97M-V": 0.614, "Hartree–Fock": 0.616, "MP2": 0.614, "CCSD(T)": 0.615}, {"member": "V", "r²SCAN": 0.615, "LDA": 0.613, "PBE0": 0.615, "ωB97M-V": 0.615, "Hartree–Fock": 0.617, "MP2": 0.616, "CCSD(T)": 0.616}, {"member": "Cr", "r²SCAN": 0.617, "LDA": 0.615, "PBE0": 0.617, "ωB97M-V": 0.617, "Hartree–Fock": 0.619, "MP2": 0.617, "CCSD(T)": 0.618}, {"member": "Mn", "r²SCAN": 0.62, "LDA": 0.618, "PBE0": 0.62, "ωB97M-V": 0.62, "Hartree–Fock": 0.622, "MP2": 0.621, "CCSD(T)": 0.621}, {"member": "Fe", "r²SCAN": 0.624, "LDA": 0.622, "PBE0": 0.624, "ωB97M-V": 0.624, "Hartree–Fock": 0.626, "MP2": 0.625, "CCSD(T)": 0.625}, {"member": "Co", "r²SCAN": 0.629, "LDA": 0.627, "PBE0": 0.629, "ωB97M-V": 0.629, "Hartree–Fock": 0.631, "MP2": 0.63, "CCSD(T)": 0.63}, {"member": "Ni", "r²SCAN": 0.635, "LDA": 0.634, "PBE0": 0.635, "ωB97M-V": 0.635, "Hartree–Fock": 0.637, "MP2": 0.636, "CCSD(T)": 0.636}, {"member": "Cu", "r²SCAN": 0.642, "LDA": 0.641, "PBE0": 0.642, "ωB97M-V": 0.643, "Hartree–Fock": 0.644, "MP2": 0.644, "CCSD(T)": 0.644}, {"member": "Zn", "r²SCAN": 0.651, "LDA": 0.649, "PBE0": 0.651, "ωB97M-V": 0.651, "Hartree–Fock": 0.652, "MP2": 0.652, "CCSD(T)": 0.652}, {"member": "Ga", "r²SCAN": 0.659, "LDA": 0.657, "PBE0": 0.659, "ωB97M-V": 0.659, "Hartree–Fock": 0.661, "MP2": 0.66, "CCSD(T)": 0.66}, {"member": "Ge", "r²SCAN": 0.667, "LDA": 0.666, "PBE0": 0.667, "ωB97M-V": 0.668, "Hartree–Fock": 0.669, "MP2": 0.669, "CCSD(T)": 0.669}, {"member": "As", "r²SCAN": 0.676, "LDA": 0.674, "PBE0": 0.676, "ωB97M-V": 0.676, "Hartree–Fock": 0.678}, {"member": "Se", "r²SCAN": 0.683, "LDA": 0.682, "PBE0": 0.683, "ωB97M-V": 0.684, "Hartree–Fock": 0.686}, {"member": "Br", "r²SCAN": 0.69, "LDA": 0.689, "PBE0": 0.69, "ωB97M-V": 0.691, "Hartree–Fock": 0.693, "MP2": 0.692, "CCSD(T)": 0.692}, {"member": "Kr", "r²SCAN": 0.697, "LDA": 0.695, "PBE0": 0.697, "ωB97M-V": 0.697, "Hartree–Fock": 0.7, "MP2": 0.699, "CCSD(T)": 0.699}, {"member": "Rb", "r²SCAN": 0.701, "LDA": 0.699, "PBE0": 0.701, "ωB97M-V": 0.702, "Hartree–Fock": 0.704, "MP2": 0.703, "CCSD(T)": 0.703}, {"member": "Sr", "r²SCAN": 0.704, "LDA": 0.703, "PBE0": 0.704, "ωB97M-V": 0.705, "Hartree–Fock": 0.707, "MP2": 0.706, "CCSD(T)": 0.706}, {"member": "Y", "r²SCAN": 0.706, "LDA": 0.705, "PBE0": 0.706, "ωB97M-V": 0.707, "Hartree–Fock": 0.71, "MP2": 0.708, "CCSD(T)": 0.708}, {"member": "Zr", "r²SCAN": 0.709, "LDA": 0.707, "PBE0": 0.708, "ωB97M-V": 0.709, "Hartree–Fock": 0.712, "MP2": 0.71, "CCSD(T)": 0.71}, {"member": "Nb", "r²SCAN": 0.711, "LDA": 0.709, "PBE0": 0.711, "ωB97M-V": 0.711, "Hartree–Fock": 0.714, "MP2": 0.712, "CCSD(T)": 0.712}, {"member": "Mo", "r²SCAN": 0.713, "LDA": 0.711, "PBE0": 0.713, "ωB97M-V": 0.713, "Hartree–Fock": 0.716, "MP2": 0.714, "CCSD(T)": 0.714}, {"member": "Tc", "r²SCAN": 0.715, "LDA": 0.713, "PBE0": 0.715, "ωB97M-V": 0.715, "Hartree–Fock": 0.719, "MP2": 0.716, "CCSD(T)": 0.716}, {"member": "Ru", "r²SCAN": 0.717, "LDA": 0.715, "PBE0": 0.717, "ωB97M-V": 0.718, "Hartree–Fock": 0.721, "MP2": 0.718, "CCSD(T)": 0.719}, {"member": "Rh", "r²SCAN": 0.72, "LDA": 0.718, "PBE0": 0.72, "ωB97M-V": 0.721, "Hartree–Fock": 0.723, "MP2": 0.721, "CCSD(T)": 0.722}, {"member": "Pd", "r²SCAN": 0.724, "LDA": 0.722, "PBE0": 0.724, "ωB97M-V": 0.725, "Hartree–Fock": 0.727, "MP2": 0.725, "CCSD(T)": 0.726}, {"member": "Ag", "r²SCAN": 0.729, "LDA": 0.727, "PBE0": 0.729, "ωB97M-V": 0.729, "Hartree–Fock": 0.732, "MP2": 0.731, "CCSD(T)": 0.731}, {"member": "Cd", "r²SCAN": 0.734, "LDA": 0.732, "PBE0": 0.734, "ωB97M-V": 0.735, "Hartree–Fock": 0.738, "MP2": 0.735, "CCSD(T)": 0.736}, {"member": "In", "r²SCAN": 0.738, "LDA": 0.736, "PBE0": 0.738, "ωB97M-V": 0.739, "Hartree–Fock": 0.743, "MP2": 0.74, "CCSD(T)": 0.741}, {"member": "Sn", "r²SCAN": 0.742, "LDA": 0.739, "PBE0": 0.742, "ωB97M-V": 0.743, "Hartree–Fock": 0.747, "MP2": 0.744, "CCSD(T)": 0.745}, {"member": "Sb", "r²SCAN": 0.746, "LDA": 0.743, "PBE0": 0.746, "ωB97M-V": 0.747, "Hartree–Fock": 0.751, "MP2": 0.748, "CCSD(T)": 0.748}, {"member": "Te", "r²SCAN": 0.749, "LDA": 0.746, "PBE0": 0.749, "ωB97M-V": 0.75, "Hartree–Fock": 0.754, "MP2": 0.751, "CCSD(T)": 0.752}, {"member": "I", "r²SCAN": 0.752, "LDA": 0.749, "PBE0": 0.752, "ωB97M-V": 0.753, "Hartree–Fock": 0.757, "MP2": 0.754, "CCSD(T)": 0.755}, {"member": "Xe", "r²SCAN": 0.755, "LDA": 0.752, "PBE0": 0.755, "ωB97M-V": 0.756, "Hartree–Fock": 0.76}, {"member": "Ba", "r²SCAN": 0.753, "LDA": 0.751, "PBE0": 0.753, "ωB97M-V": 0.754, "Hartree–Fock": 0.759}, {"member": "La", "r²SCAN": 0.75, "LDA": 0.747, "PBE0": 0.75, "ωB97M-V": 0.751, "Hartree–Fock": 0.756}, {"member": "Lu", "r²SCAN": 0.745, "LDA": 0.744, "PBE0": 0.745, "ωB97M-V": 0.746, "Hartree–Fock": 0.748, "MP2": 0.746, "CCSD(T)": 0.747}, {"member": "Hf", "r²SCAN": 0.75, "LDA": 0.748, "PBE0": 0.75, "ωB97M-V": 0.75, "Hartree–Fock": 0.753, "MP2": 0.751, "CCSD(T)": 0.752}, {"member": "Ta", "r²SCAN": 0.754, "LDA": 0.752, "PBE0": 0.754, "ωB97M-V": 0.755, "Hartree–Fock": 0.757, "MP2": 0.755, "CCSD(T)": 0.756}, {"member": "W", "r²SCAN": 0.758, "LDA": 0.756, "PBE0": 0.758, "ωB97M-V": 0.758, "Hartree–Fock": 0.761}, {"member": "Re", "r²SCAN": 0.762, "LDA": 0.76, "PBE0": 0.762, "ωB97M-V": 0.763, "Hartree–Fock": 0.765}, {"member": "Os", "r²SCAN": 0.766, "LDA": 0.764, "PBE0": 0.766, "ωB97M-V": 0.766, "Hartree–Fock": 0.769, "MP2": 0.767, "CCSD(T)": 0.768}, {"member": "Ir", "r²SCAN": 0.77, "LDA": 0.768, "PBE0": 0.77, "ωB97M-V": 0.77, "Hartree–Fock": 0.773, "MP2": 0.771, "CCSD(T)": 0.772}, {"member": "Pt", "r²SCAN": 0.774, "LDA": 0.773, "PBE0": 0.775, "ωB97M-V": 0.775, "Hartree–Fock": 0.778, "MP2": 0.776, "CCSD(T)": 0.776}, {"member": "Au", "r²SCAN": 0.78, "LDA": 0.778, "PBE0": 0.78, "ωB97M-V": 0.78, "Hartree–Fock": 0.783, "MP2": 0.781, "CCSD(T)": 0.782}, {"member": "Hg", "r²SCAN": 0.785, "LDA": 0.783, "PBE0": 0.785, "ωB97M-V": 0.786, "Hartree–Fock": 0.789, "MP2": 0.787, "CCSD(T)": 0.787}, {"member": "Tl", "r²SCAN": 0.79, "LDA": 0.788, "PBE0": 0.79, "ωB97M-V": 0.79, "Hartree–Fock": 0.794, "MP2": 0.791, "CCSD(T)": 0.792}, {"member": "Pb", "r²SCAN": 0.794, "LDA": 0.792, "PBE0": 0.794, "ωB97M-V": 0.794, "Hartree–Fock": 0.798, "MP2": 0.795, "CCSD(T)": 0.796}, {"member": "Bi", "r²SCAN": 0.798, "LDA": 0.795, "PBE0": 0.798, "ωB97M-V": 0.798, "Hartree–Fock": 0.802, "MP2": 0.799, "CCSD(T)": 0.8}], "agreement": {"margin": 0.005, "all methods but Hartree–Fock": {"on_each_member's_sign": {"agree": 69, "disagree": 0}, "on_each_pair's_order": {"agree": 2268, "disagree": 0, "too_close_to_tell": 78}}, "all methods": {"on_each_member's_sign": {"agree": 69, "disagree": 0}, "on_each_pair's_order": {"agree": 2265, "disagree": 0, "too_close_to_tell": 81}}, "LDA against r²SCAN": {"on_each_member's_sign": {"agree": 69, "disagree": 0}, "on_each_pair's_order": {"agree": 2269, "disagree": 0, "too_close_to_tell": 77}, "mean_difference": -0.00174, "mean_absolute_difference_as_percent_of_the_mean_size": 0.3, "mean_absolute_difference_in_changes_between_members_as_percent_of_their_mean_size": 0.5}, "PBE0 against r²SCAN": {"on_each_member's_sign": {"agree": 69, "disagree": 0}, "on_each_pair's_order": {"agree": 2270, "disagree": 0, "too_close_to_tell": 76}, "mean_difference": 1.45e-05, "mean_absolute_difference_as_percent_of_the_mean_size": 0.0, "mean_absolute_difference_in_changes_between_members_as_percent_of_their_mean_size": 0.1}, "ωB97M-V against r²SCAN": {"on_each_member's_sign": {"agree": 69, "disagree": 0}, "on_each_pair's_order": {"agree": 2269, "disagree": 0, "too_close_to_tell": 77}, "mean_difference": 0.000449, "mean_absolute_difference_as_percent_of_the_mean_size": 0.1, "mean_absolute_difference_in_changes_between_members_as_percent_of_their_mean_size": 0.4}, "MP2 against r²SCAN": {"on_each_member's_sign": {"agree": 60, "disagree": 0}, "on_each_pair's_order": {"agree": 1715, "disagree": 0, "too_close_to_tell": 55}, "mean_difference": 0.00118, "mean_absolute_difference_as_percent_of_the_mean_size": 0.2, "mean_absolute_difference_in_changes_between_members_as_percent_of_their_mean_size": 0.4}, "CCSD(T) against r²SCAN": {"on_each_member's_sign": {"agree": 60, "disagree": 0}, "on_each_pair's_order": {"agree": 1716, "disagree": 0, "too_close_to_tell": 54}, "mean_difference": 0.00157, "mean_absolute_difference_as_percent_of_the_mean_size": 0.2, "mean_absolute_difference_in_changes_between_members_as_percent_of_their_mean_size": 0.5}, "Hartree–Fock against r²SCAN": {"on_each_member's_sign": {"agree": 69, "disagree": 0}, "on_each_pair's_order": {"agree": 2266, "disagree": 0, "too_close_to_tell": 80}, "mean_difference": 0.00294, "mean_absolute_difference_as_percent_of_the_mean_size": 0.5, "mean_absolute_difference_in_changes_between_members_as_percent_of_their_mean_size": 1.0}}}]}